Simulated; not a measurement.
{"formula": "ScNi2Sn3", "space_group": "I4/mmm", "property": "electric field gradients and quadrupole couplings", "method": {"name": "r²SCAN", "program": "dft", "known_error": "In our tests on 74 crystals, 83 quadrupole couplings of various elements lay typically 10% from the measured ones, and within 25% four times in five, though small ones can be far off."}, "notes": ["Spin–orbit coupling is left out, which can move the gradients at and beside Sn. In our tests it moved some heavy elements' by next to nothing, and Bi's in Bi₂Se₃ by over half.", "The remaining notes are on the crystal's structure and ground state.", "r²SCAN puts grey tin, the reference for Sn, about 0.1 eV per atom too far below white tin, the metal (against the real difference in Mehl et al., arXiv:2010.07168). So a metal's formation energy can be about 0.1 eV too high for each Sn atom, as our fit to measured intermetallics also finds, with a wide scatter. That changes its energy above the hull only where elemental Sn is a competing phase."], "caution": "Some of these results are doubtful; see the notes after them.", "values": {"sites": null}, "structure": {"cell": {"a": 4.338, "c": 25.363}, "sites": [["Sc", "4e", 0, 0, 0.1657], ["Ni", "4d", 0, 0.5, 0.25], ["Ni", "4e", 0, 0, 0.3961], ["Sn", "4e", 0, 0, 0.3008], ["Sn", "8g", 0, 0.5, 0.0576]], "relaxed_in": "r²SCAN", "starting_structure": "a guess, made by putting other elements into a structure that a learned potential had relaxed, and scaling its cell"}, "ground_state": {"method": "r²SCAN", "program": "dft", "energy_above_hull_meV_per_atom": 106, "magnetic_order": "none"}, "notes_on_the_results": {"notes": ["The gradients are for atoms at rest. Vzz is the tensor's principal value of largest size, in 10²¹ V/m², and η its asymmetry. C_Q is the size of eQVzz/h, for ⁴⁵Sc, which has spin 7/2 and Q = −220 mb (Stone, IAEA, INDC(NDS)-0833, 2021). A site's number counts its element's sites in the structure's order. None is given as a value, since a gradient at Sc didn't settle.", "The gradient at Sc didn't settle, since its Vzz of about +0.16 changes by 0.09 on a coarser mesh of k-points.", "Vzz at other sites: Ni1 −0.18, Ni2 −1.91, Sn1 −1.64, Sn2 +16.3. Vzz at Ni1 is unsure, since it changes much with the k-points.", "At another element's site that isn't called unsure, a coarser mesh of k-points may change the gradient by up to a quarter, or by 0.04 × 10²¹ V/m² where it is small."]}, "run_times": {"this_property": ["r²SCAN single point with electric field gradients (12 atoms, 1,125 k-points): 18 s on 16 vCPUs (Intel Xeon).", "r²SCAN single point with electric field gradients (12 atoms, 400 k-points): 28 s on 4 vCPUs (AMD EPYC).", "Together these used 6.7 vCPU-minutes."]}}